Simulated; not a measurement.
{"formula": "Nd2MoTe3O12", "space_group": "Pnma", "property": "band gap", "method": {"name": "HSE06, without phonons or spin–orbit coupling, but for the values that name the coupling", "program": "our DFT code"}, "notes": ["Real 4f levels can lie within the gap, and absorb light below it.", "The remaining notes are on the crystal's structure and ground state.", "Nd is calculated as trivalent, with its 4f electrons held in the core, so their moment and levels are left out. Its PAW file is pslibrary's, regenerated with an added f projector that was set by agreement with VASP.", "The ground state's values with spin–orbit coupling are our DFT code's without it, plus the changes that VASP finds in r²SCAN, since our DFT code can't add it with our PAW files that hold 4f electrons in the core."], "values": {"band_gap_eV": 4.18, "gap_type": "direct", "valence_top_at": "Γ", "conduction_bottom_at": "Γ", "least_direct_gap_eV": 4.18, "band_gap_with_spin_orbit_eV": 4.17, "least_direct_gap_with_spin_orbit_eV": 4.17}, "structure": {"cell": {"a": 17.582, "b": 11.33, "c": 5.32}, "sites": [["Nd", "8d", 0.063, 0.0772, 0.2464], ["Mo", "4c", 0.1808, 0.25, 0.7355], ["Te", "4c", 0.4514, 0.25, 0.785], ["Te", "8d", 0.1733, 0.5899, 0.7292], ["O", "4c", 0.0364, 0.25, 0.493], ["O", "4c", 0.1228, 0.25, 0.0153], ["O", "4c", 0.2726, 0.25, 0.8495], ["O", "4c", 0.3544, 0.25, 0.3538], ["O", "8d", 0.0116, 0.6181, 0.1055], ["O", "8d", 0.0746, 0.5665, 0.5914], ["O", "8d", 0.1632, 0.5157, 0.0346], ["O", "8d", 0.1737, 0.1213, 0.5416]], "relaxed_in": "r²SCAN+rVV10", "starting_structure": "a measured one from the Crystallography Open Database"}, "ground_state": {"method": "r²SCAN+rVV10", "program": "our DFT code", "energy_above_hull_meV_per_atom": 0, "band_gap_eV": 3.28, "band_gap_with_spin_orbit_eV": 3.28, "magnetic_order_without_4f_moments": "none"}, "notes_on_the_results": {"notes": ["The gap with spin–orbit coupling is HSE06's, less the 0.01 eV that the coupling takes from the gap in VASP's r²SCAN on this structure. That is only an estimate. The least direct gap with it is estimated in the same way. The coupling can't be added in our DFT code, since our PAW files with 4f electrons in the core are only scalar-relativistic."], "on_the_method": {"known_error": "In our tests on 35 oxides of early transition metals to which it gave over 4 eV, HSE06's gap was always wider than the measured one, mostly an edge of absorption, by 1.0 eV on average."}}, "run_times": {"this_property": ["Our DFT code, HSE06 single point with band energies (72 atoms, 6 k-points, bands at 7 k-points): 22 min on 32 vCPUs (Intel Xeon)."]}}